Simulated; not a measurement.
{"formula": "Pt3Bi4", "space_group": "C2/m", "property": "electric field gradients and quadrupole couplings", "method": {"name": "r²SCAN", "program": "dft", "known_error": "These runs use's own PAW data, which differ from the ground state's."}, "notes": ["Spin–orbit coupling is left out, which can move the gradients at and beside Pt and Bi. In our tests it moved some heavy elements' by next to nothing, and Bi's in Bi₂Se₃ by over half."], "caution": "Some of these results are doubtful; see the notes after them.", "structure": {"cell": {"a": 13.684, "b": 4.249, "c": 7.231, "beta": 123.73}, "sites": [["Pt", "2a", 0, 0, 0], ["Pt", "4i", 0.2552, 0, 0.2398], ["Bi", "4i", 0.1206, 0, 0.7756], ["Bi", "4i", 0.3693, 0, 0.7058]], "relaxed_in": "r²SCAN", "starting_structure": "a calculated one from the Alexandria database"}, "values": {"sites": {"Pt1": {"Vzz_1e21_V_per_m2": -9.33, "asymmetry": 0.32}, "Pt2": {"Vzz_1e21_V_per_m2": -4.24, "asymmetry": 0.04}, "Bi1": {"Vzz_1e21_V_per_m2": 8.16, "asymmetry": 0.83, "Vzz_axis": "at 75° to its shortest bond (to Pt)", "isotope": "209Bi", "quadrupole_coupling_size_MHz": 83.2, "highest_NQR_line_MHz": 13.1}, "Bi2": {"Vzz_1e21_V_per_m2": 13.9, "asymmetry": 0.69, "Vzz_axis": "at 90° to its shortest bond (to Pt)", "isotope": "209Bi", "quadrupole_coupling_size_MHz": 142, "highest_NQR_line_MHz": 22.7}}}, "ground_state": {"method": "r²SCAN", "program": "dft", "energy_above_hull_meV_per_atom": 21, "magnetic_order": "none"}, "notes_on_the_results": {"notes": ["The gradients are for atoms at rest. Vzz is the tensor's principal value of largest size. A coupling is the size of eQVzz/h, for the isotope's tabulated quadrupole moment Q (Stone, IAEA, INDC(NDS)-0833, 2021, and for Bi arXiv:2503.19488). A site's number counts its element's sites in the structure's order.", "By Löwdin's projections in the DFT code, Bi1's p orbital along the axis of Vzz holds 1.02 electrons, and the two across it 1.05 each on average; Bi2's p orbital along the axis of Vzz holds 1.00 electrons, and the two across it 1.06 each on average. These counts move charge from anions to cations, so they compare only between sites with like neighbours, and to about 0.03 electron. In our tests an imbalance of under 0.2 electron followed the gradient poorly.", "The gradient at Pt1 and Pt2 is what is left of large parts that cancel.", "At Pt1 and Pt2, a coarser mesh of k-points may change the gradient by up to a quarter, or by 0.04 × 10²¹ V/m² where it is small.", "We haven't compared a gradient at Pt1 and Pt2 with measurement, so the known error doesn't cover it.", "Where the asymmetry is near 1, Vzz's sign and axis say little.", "The remaining notes are on the crystal's structure and ground state.", "The crystal's relaxation moved far from the starting structure."]}, "run_times": {"this_property": ["r²SCAN single point with electric field gradients (7 atoms, 2,304 k-points): 32 s on 16 vCPUs (Intel Xeon).", "r²SCAN single point with electric field gradients on a coarser k-mesh as a check (7 atoms, 1,080 k-points): 2.2 min on 4 vCPUs (Intel Xeon).", "r²SCAN single point (7 atoms, 560 k-points): 11 s on 16 vCPUs (AMD EPYC).", "Together these used 20 vCPU-minutes."]}}